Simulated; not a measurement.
{"material": "amorphous SiO₂/largely crystalline HfO₂ with an oxide layer of 75% Ac and 25% Pm", "family": "dipole layers between amorphous silica and largely crystalline hafnia", "design": {"dopant": "Ac", "codopant": "Pm", "share": 25}, "added_cations_1e14_per_cm2": {"Ac": 5.44, "Pm": 1.81}, "method": "Learned potentials made this structure. NEP89 quenched the two films, and PET-MAD relaxed them, and then, with every mass set to 25 u, melted the middle of the stack at 5000 K, held it at 3200 K for 4.5 ps, cooled it to 1400 K in 9 ps and then to 100 K, and relaxed it. r²SCAN in our DFT code at 500 eV (PAW, Γ point, dipole correction) then relaxed it for up to 12 steps, towards 0.12 eV/Å. Atoms tagged 0 stayed where the potentials put them, and those tagged 2 moved as one body. The undoped stacks' and crystalline oxides' values were calculated beforehand in our DFT code, with the same PAW files. A threshold shift is the vacuum step of a blank, which is the same stack with a layer of HfO₂, less this stack's. The learned potential is poor for open 4f shells, so it melted La in place of Pm, and only the DFT relaxation tells the two apart. There Pm is trivalent, with its 4f electrons held in the core, so their levels are left out of the gap.", "check_against_measurements": "This method missed its check: for six elements, differences between mean shifts were 0.32 V off, where 0.25 was allowed and predicting no change gives 0.44. That supports a large change's direction, and not its size. The other quantities are unchecked. No measured shift was compared for Ac. No measured shift was compared for Pm.", "limits": "There is no silicon channel, gate metal or fixed charge, and the layer was put at the interface by hand. The potentials have no explicit long-range electrostatics. PET-MAD's energies favour large dipoles more than r²SCAN's do, so it probably exaggerates differences between layers. The slab's free faces can set its gap. The melt's height is fixed by an assumed volume for each oxide, which the added thickness mostly repeats.", "note": "This is one small glass. Its step scatters from glass to glass by 0.6 to 1.2 V, depending on the layer, so only the mean of many is a prediction. A state's shares are as our DFT code divides it among the atoms, and another division would give other shares.", "caution": "Some of these results are doubtful; see the notes after them.", "zero_of_the_shifts": "The blank only adds HfO₂ to HfO₂, which should shift nothing, yet its vacuum step lies 0.26 ± 0.05 V from that of the stack with no layer, for an unknown cause. So the zero of these shifts is unsure by about that much, and those from the blank were mostly more negative than the measured ones.", "threshold_shift_of_all_cells_V": {"mean": -0.536, "standard_error": 0.059, "cells": 127, "mean_from_the_stack_with_no_layer": -0.267}, "r2SCAN": {"vacuum_step_hafnia_less_silica_eV": -0.251, "slab_gap_eV": 4.243, "highest_filled_state_shares": {"Si": 0.0, "O": 0.88, "Hf": 0.02, "Ac": 0.1, "Pm": 0.0}, "lowest_empty_state_shares": {"Si": 0.03, "O": 0.59, "Hf": 0.28, "Ac": 0.1, "Pm": 0.01}, "threshold_shift_V": -1.289, "largest_force_left_eV_per_angstrom": 0.086, "dopants": {"Ac": {"effective_coordination_number": 5.78, "oxygen_bond_angstrom": 2.565, "share_of_its_oxygens_on_Si": 0.48, "share_of_its_oxygens_on_Hf": 0.61}, "Pm": {"effective_coordination_number": 5.98, "oxygen_bond_angstrom": 2.395, "share_of_its_oxygens_on_Si": 0.58, "share_of_its_oxygens_on_Hf": 0.42}}, "Si_O_Si_bridges": 40, "oxygens_on_one_Si": 15, "O_O_bonds": 0}, "structure_from_the_learned_potentials": {"cell_angstrom": [10.5, 10.5, 30.0], "elements": "Si O Si O O O O Si Si Si O Si Si O O O O O Si O O O Si Si O O Si O O Si Si O Si O O O O O Si O O Si O O O O O Si Si O O O O Si Si O O O O O O Si Si O O O O Si O Si O O O Hf Hf O Hf Hf O Hf Hf O O O O O O O O O Hf Hf Hf O O O O O O O Hf Hf Hf Hf O O O O Hf O O O Hf O O Hf O O O O O Hf O O O O O Hf O O O O Hf O Hf Hf Hf Hf O O O O O Hf O O Ac Pm Ac O Ac O O O O O Pm O Ac O Ac O O Ac", "tags": "11111001000011011001110101010110000100111000010100101100000111001011101122211121121121111122211112121112121211111212221211212212111211111211122111111111111111111111", "positions_angstrom": [[6.369, 7.043, 9.468], [0.154, 0.111, 12.355], [1.083, 3.544, 10.457], [3.705, 1.224, 12.267], [7.068, 0.839, 9.442], [4.228, 0.771, 5.98], [3.615, 0.023, 8.335], [0.663, 6.552, 10.061], [8.544, 1.323, 6.096], [1.654, 8.799, 6.601], [7.317, 7.693, 6.078], [6.32, 3.353, 6.132], [4.245, 5.822, 15.4], [6.656, 3.525, 9.997], [10.498, 6.438, 8.522], [5.745, 5.248, 15.315], [6.425, 6.024, 10.854], [3.289, 8.769, 6.431], [4.272, 9.977, 6.95], [7.147, 8.164, 10.34], [3.858, 0.914, 15.074], [2.172, 10.031, 20.235], [1.027, 1.058, 5.812], [6.144, 2.171, 9.177], [3.034, 5.487, 7.997], [4.643, 1.986, 9.835], [7.544, 6.204, 6.72], [0.081, 7.589, 11.093], [8.376, 9.32, 7.961], [2.595, 7.967, 14.808], [5.683, 4.482, 10.889], [3.107, 3.1, 7.106], [0.102, 6.146, 6.942], [7.594, 2.522, 5.548], [7.888, 10.376, 5.68], [10.407, 2.519, 10.933], [9.104, 5.886, 6.413], [1.35, 9.315, 8.142], [3.347, 1.742, 10.802], [9.543, 0.158, 10.087], [0.468, 5.029, 10.818], [2.081, 4.222, 7.642], [1.308, 1.248, 7.417], [0.946, 4.78, 6.634], [2.177, 1.953, 5.034], [5.471, 6.688, 18.708], [8.712, 1.345, 7.741], [7.122, 7.381, 11.829], [7.343, 9.203, 6.681], [6.665, 4.953, 6.14], [2.486, 3.133, 11.138], [1.139, 9.95, 5.553], [6.266, 8.191, 12.846], [3.598, 6.122, 9.352], [8.544, 0.18, 8.865], [5.803, 9.532, 7.072], [6.145, 2.661, 7.611], [0.892, 7.412, 6.292], [7.179, 6.339, 8.299], [5.642, 4.04, 12.379], [1.278, 3.594, 8.879], [8.066, 1.558, 13.89], [2.012, 0.276, 8.529], [4.918, 3.121, 5.296], [2.302, 6.758, 10.05], [10.025, 1.533, 5.452], [2.104, 0.897, 10.029], [9.793, 1.06, 11.419], [4.298, 4.906, 10.172], [3.613, 2.255, 5.806], [4.8, 7.222, 9.127], [8.408, 6.688, 12.441], [2.059, 9.555, 23.118], [9.065, 7.884, 24.248], [0.326, 5.447, 22.64], [0.26, 6.123, 20.55], [9.033, 2.508, 22.014], [0.261, 0.235, 19.892], [9.075, 4.458, 23.145], [1.166, 2.915, 17.957], [5.765, 7.479, 20.466], [7.316, 6.639, 24.376], [7.389, 6.184, 20.742], [7.268, 1.114, 21.87], [5.563, 1.492, 23.822], [1.44, 6.84, 15.01], [7.402, 8.605, 19.73], [5.29, 2.052, 19.923], [2.106, 7.525, 18.708], [3.932, 10.235, 18.037], [3.806, 0.156, 23.655], [7.307, 0.156, 23.666], [5.563, 7.892, 24.241], [1.063, 0.795, 18.0], [3.821, 3.609, 21.507], [0.699, 3.474, 13.52], [2.125, 8.913, 13.612], [3.818, 9.078, 24.958], [3.282, 2.214, 17.909], [9.066, 1.488, 23.838], [9.833, 0.564, 16.63], [4.132, 8.093, 17.886], [3.559, 0.952, 19.672], [3.826, 5.451, 22.638], [3.825, 6.254, 20.751], [2.065, 1.492, 23.82], [8.331, 7.78, 15.941], [2.054, 6.985, 22.441], [0.73, 6.08, 18.575], [3.806, 1.054, 21.802], [9.627, 2.379, 17.35], [4.223, 8.7, 19.992], [2.033, 2.614, 22.062], [5.576, 4.464, 23.135], [9.335, 1.762, 20.067], [0.305, 0.154, 23.665], [5.556, 6.984, 22.436], [3.815, 6.637, 24.379], [9.198, 0.735, 14.652], [0.311, 9.074, 24.966], [1.955, 4.544, 18.888], [7.863, 8.736, 17.581], [7.305, 9.077, 24.966], [1.855, 2.065, 20.026], [2.075, 4.462, 23.136], [0.316, 6.633, 24.385], [7.314, 3.575, 21.468], [7.331, 5.448, 22.638], [0.293, 3.561, 21.671], [3.758, 6.21, 16.898], [6.593, 0.918, 13.928], [5.564, 9.557, 23.106], [2.72, 0.536, 16.646], [0.115, 8.767, 20.612], [1.124, 4.633, 15.09], [9.041, 7.486, 20.416], [5.607, 2.526, 22.04], [2.062, 7.887, 24.246], [7.702, 0.107, 16.825], [9.258, 6.882, 18.458], [0.347, 0.955, 21.862], [9.068, 6.981, 22.44], [9.059, 9.551, 23.12], [2.269, 8.082, 20.654], [3.102, 8.85, 16.12], [4.036, 7.187, 14.48], [7.395, 1.828, 18.718], [1.704, 1.248, 13.663], [8.078, 5.298, 16.384], [9.77, 5.405, 14.517], [4.466, 4.447, 18.887], [9.544, 9.835, 18.306], [0.258, 4.822, 17.018], [7.853, 3.119, 14.359], [8.525, 1.659, 12.276], [5.867, 8.594, 17.002], [9.156, 4.334, 12.67], [1.613, 2.73, 15.992], [5.149, 2.925, 14.332], [3.242, 4.66, 14.815], [10.284, 8.201, 13.345], [6.72, 3.857, 17.821], [1.016, 0.001, 15.583], [5.619, 9.421, 14.737]]}, "structure_after_r2SCAN": {"cell_angstrom": [10.5, 10.5, 30.0], "elements": "Si O Si O O O O Si Si Si O Si Si O O O O O Si O O O Si Si O O Si O O Si Si O Si O O O O O Si O O Si O O O O O Si Si O O O O Si Si O O O O O O Si Si O O O O Si O Si O O O Hf Hf O Hf Hf O Hf Hf O O O O O O O O O Hf Hf Hf O O O O O O O Hf Hf Hf Hf O O O O Hf O O O Hf O O Hf O O O O O Hf O O O O O Hf O O O O Hf O Hf Hf Hf Hf O O O O O Hf O O Ac Pm Ac O Ac O O O O O Pm O Ac O Ac O O Ac", "tags": "11111001000011011001110101010110000100111000010100101100000111001011101122211121121121111122211112121112121211111212221211212212111211111211122111111111111111111111", "positions_angstrom": [[6.375, 6.995, 9.509], [0.339, 0.038, 12.28], [1.068, 3.534, 10.42], [3.574, 1.276, 12.322], [7.059, 0.81, 9.426], [4.228, 0.771, 5.98], [3.615, 0.023, 8.335], [0.645, 6.527, 10.082], [8.544, 1.323, 6.096], [1.654, 8.799, 6.601], [7.317, 7.693, 6.078], [6.32, 3.353, 6.132], [4.309, 5.404, 15.403], [6.683, 3.49, 9.976], [10.498, 6.438, 8.522], [5.776, 4.76, 15.352], [6.408, 5.957, 10.869], [3.289, 8.769, 6.431], [4.272, 9.977, 6.95], [7.252, 8.04, 10.375], [3.864, 0.527, 15.117], [2.194, 9.542, 20.274], [1.027, 1.058, 5.812], [6.136, 2.148, 9.186], [3.034, 5.487, 7.997], [4.652, 1.943, 9.888], [7.544, 6.204, 6.72], [0.075, 7.594, 11.077], [8.376, 9.32, 7.961], [2.761, 7.592, 14.783], [5.693, 4.413, 10.89], [3.107, 3.1, 7.106], [0.102, 6.146, 6.942], [7.594, 2.522, 5.548], [7.888, 10.376, 5.68], [10.414, 2.483, 10.893], [9.104, 5.886, 6.413], [1.35, 9.315, 8.142], [3.305, 1.759, 10.825], [9.58, 0.141, 10.046], [0.442, 4.993, 10.83], [2.081, 4.222, 7.642], [1.308, 1.248, 7.417], [0.946, 4.78, 6.634], [2.177, 1.953, 5.034], [5.516, 6.199, 18.757], [8.712, 1.345, 7.741], [7.385, 7.132, 11.798], [7.343, 9.203, 6.681], [6.665, 4.953, 6.14], [2.509, 3.192, 11.028], [1.139, 9.95, 5.553], [6.857, 7.995, 12.991], [3.606, 6.09, 9.372], [8.544, 0.18, 8.865], [5.803, 9.532, 7.072], [6.145, 2.661, 7.611], [0.892, 7.412, 6.292], [7.179, 6.339, 8.299], [5.635, 3.913, 12.356], [1.226, 3.592, 8.835], [8.196, 1.352, 13.907], [2.012, 0.276, 8.529], [4.918, 3.121, 5.296], [2.297, 6.682, 10.076], [10.025, 1.533, 5.452], [2.099, 0.906, 10.014], [9.922, 0.973, 11.406], [4.34, 4.857, 10.123], [3.613, 2.255, 5.806], [4.808, 7.208, 9.163], [8.604, 6.206, 12.192], [2.096, 9.021, 23.174], [9.102, 7.35, 24.304], [0.363, 4.913, 22.696], [0.279, 5.602, 20.586], [9.071, 1.986, 22.087], [0.3, -0.22, 19.933], [9.112, 3.924, 23.201], [1.198, 2.457, 17.922], [5.802, 6.963, 20.524], [7.353, 6.105, 24.432], [7.43, 5.654, 20.806], [7.307, 0.562, 21.925], [5.6, 0.958, 23.878], [1.597, 6.464, 14.993], [7.455, 8.097, 19.844], [5.32, 1.553, 19.984], [2.132, 7.042, 18.776], [3.894, 9.733, 18.14], [3.843, -0.378, 23.711], [7.344, -0.378, 23.723], [5.6, 7.358, 24.298], [1.073, 0.341, 18.002], [3.848, 3.058, 21.593], [0.77, 3.112, 13.512], [2.24, 8.547, 13.619], [3.855, 8.544, 25.014], [3.274, 1.724, 17.948], [9.103, 0.954, 23.894], [9.872, 0.142, 16.638], [4.18, 7.615, 17.957], [3.57, 0.484, 19.722], [3.863, 4.917, 22.694], [3.911, 5.679, 20.81], [2.102, 0.958, 23.876], [8.221, 7.297, 15.99], [2.091, 6.451, 22.497], [0.759, 5.609, 18.611], [3.835, 0.506, 21.861], [9.641, 1.946, 17.396], [4.24, 8.167, 20.094], [2.063, 2.082, 22.128], [5.613, 3.93, 23.191], [9.388, 1.292, 20.147], [0.342, -0.38, 23.721], [5.593, 6.45, 22.492], [3.852, 6.103, 24.435], [9.393, 0.603, 14.658], [0.348, 8.54, 25.023], [1.962, 4.061, 18.894], [7.958, 8.224, 17.681], [7.342, 8.543, 25.023], [1.856, 1.556, 20.087], [2.112, 3.928, 23.193], [0.353, 6.099, 24.441], [7.352, 3.034, 21.54], [7.368, 4.914, 22.694], [0.329, 3.039, 21.749], [3.81, 5.799, 16.898], [6.761, 0.635, 13.998], [5.602, 9.023, 23.162], [2.768, 0.021, 16.674], [0.14, 8.28, 20.671], [1.182, 4.293, 15.075], [9.075, 6.979, 20.488], [5.64, 1.99, 22.093], [2.099, 7.353, 24.303], [7.82, -0.448, 16.695], [9.311, 6.485, 18.493], [0.378, 0.431, 21.93], [9.106, 6.447, 22.496], [9.096, 9.017, 23.177], [2.272, 7.613, 20.717], [3.233, 8.42, 16.145], [4.202, 6.793, 14.485], [7.449, 1.288, 18.792], [1.688, 0.92, 13.83], [8.1, 4.722, 16.364], [9.915, 5.179, 14.444], [4.512, 3.939, 18.915], [9.518, 9.466, 18.397], [0.296, 4.421, 16.989], [7.97, 2.919, 14.332], [8.633, 1.5, 12.287], [5.941, 8.249, 17.253], [9.282, 4.021, 12.678], [1.612, 2.307, 15.964], [5.114, 2.523, 14.176], [3.273, 4.278, 14.804], [10.39, 7.774, 13.474], [6.73, 3.305, 17.85], [1.041, -0.501, 15.607], [5.965, 9.034, 14.944]]}, "notes_on_the_results": {"known_limit": "Where our DFT code holds a lanthanide's 4f shell in the core, it uses pslibrary's PAW files with an added f projector. That projector was set by agreement with VASP, so a repeat in VASP isn't wholly independent. "}, "run_times": ["melt and quench of 2 cells with the learned potential PET-MAD, 64 runs (164 atoms): 2,032 to 6,404 s each on 4 vCPUs (AMD EPYC, Intel Xeon).", "r²SCAN relaxation in our DFT code, 127 runs (164 atoms): 385 to 2,608 s each on 16 vCPUs (AMD EPYC, Intel Xeon).", "HSE06 single point in our DFT code, 4 runs (164 atoms): 927 to 1,540 s each on 16 vCPUs (AMD EPYC)."]}